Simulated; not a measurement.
{"formula": "Sr3CeFe2O9", "space_group": "P-3m1", "property": "relaxed structure and formation energy", "method": {"name": "r²SCAN+U (U = 1 eV on Ce and 2.5 eV on Fe)", "program": "dft", "known_error": "On oxides and halides of Ce and uranium in our tests, it missed measured formation enthalpies by 0.04 eV per atom on average."}, "notes": ["A learned potential took the relaxation's first steps, and DFT finished it. No distortion of lower symmetry was looked for, except any that an order of spins or orbitals brings, so the crystal may be unstable against one.", "The hull is built from a list of measured and predicted phases of these elements, in the same method. Most of those were relaxed by a learned potential and then loosely by DFT, which in a few left the potential's cell as it was.", "The energies of the metals with a U, and of O₂, F₂ and Cl₂, each have a shift that is fitted to measured formation enthalpies.", "The states at the Fermi level are averaged over about 0.1 eV.", "A label such as Sr1 counts that element's sites, in the structure's order.", "The formation energy is relative to fcc Sr (ferromagnetic in r²SCAN, unlike the real metal; the moments lower that metal by about 8 meV per Sr atom), Ce's fitted energy, Fe's fitted energy and O₂'s fitted energy.", "Our list of phases has no other structure of this formula, so none was compared.", "r²SCAN+U can choose the wrong magnetic order, or give one to a crystal that really has none."], "caution": "Some of these results are doubtful; see the notes after them.", "values": {"formation_energy_eV_per_atom": -2.593, "energy_above_hull_meV_per_atom": 83, "band_gap_eV": 0.0, "states_at_fermi_level_per_eV_per_atom": 0.07, "unenhanced_sommerfeld_coefficient_mJ_per_K2_per_mol_of_atoms": 0.16, "density_g_per_cm3": 5.56, "volume_Å3_per_atom": 13.1, "magnetic_order": "ferromagnetic", "kind_of_order_is_decided_in_this_method": true, "net_moment_μB_per_formula_unit": 8.0, "dimensions_of_bonding": 3, "is_polar": false, "nearest_neighbours_Å": {"Fe–O": 1.9, "Ce–O": 2.18, "Sr–O": 2.65}, "neighbours": {"Sr1": "12 O (6 at 2.79 and 6 at 2.82 Å) [SrO₁₂ cuboctahedron]", "Sr2": "12 O (3 at 2.65, 6 at 2.82 and 3 at 3.23 Å) and 1 Fe at 3.22 Å [SrO₁₂ cuboctahedron]", "Ce": "6 O at 2.18 Å [CeO₆ octahedron, angles 85 to 95°]", "Fe": "6 O (3 at 1.90 and 3 at 1.98 Å) [FeO₆ octahedron]", "O1": "2 Fe at 1.98 Å (180° apart) and 4 Sr (2 at 2.65 and 2 at 2.82 Å)", "O2": "1 Fe at 1.90 Å, 1 Ce at 2.18 Å and 4 Sr (1 at 2.79, 2 at 2.82 and 1 at 3.23 Å)"}, "shortest_distances_of_other_pairs_Å": {"Sr–Ce": 3.57, "Sr–Sr": 3.87, "Fe–Fe": 3.96}, "lowest_mixture_of_other_formulas": [{"formula": "Sr4Fe3O10", "space_group": "I4/mmm", "share_of_atoms": 0.567, "formation_energy_eV_per_atom": -2.356, "structure_is_from": "Alexandria"}, {"formula": "Sr2FeO4", "space_group": "I4/mmm", "share_of_atoms": 0.233, "formation_energy_eV_per_atom": -2.517, "structure_is_from": "the Materials Project"}, {"formula": "CeO2", "space_group": "Fm-3m", "share_of_atoms": 0.2, "formation_energy_eV_per_atom": -3.768, "structure_is_from": "the Materials Project"}], "energy_above_that_mixture_meV_per_atom": 83}, "structure": {"cell": {"a": 5.638, "c": 7.142}, "sites": [["Sr", "1a", 0, 0, 0], ["Sr", "2d", "1/3", "2/3", 0.2927], ["Ce", "1b", 0, 0, 0.5], ["Fe", "2d", "1/3", "2/3", 0.8421], ["O", "3e", 0.5, 0, 0], ["O", "6i", 0.1742, 0.8258, 0.6899]], "relaxed_in": "r²SCAN+U (U = 1 eV on Ce and 2.5 eV on Fe)", "before_relaxation": {"source": "a calculated one from the Alexandria database", "space_group": "P-3m1", "cell": {"a": 5.703, "c": 7.199}, "sites": [["Sr", "1a", 0, 0, 0], ["Sr", "2d", "1/3", "2/3", 0.2925], ["Ce", "1b", 0, 0, 0.5], ["Fe", "2d", "1/3", "2/3", 0.8414], ["O", "3e", 0.5, 0, 0], ["O", "6i", 0.1732, 0.8268, 0.6876]]}}, "notes_on_the_results": {"notes": ["Through its 12 O, Sr1 shares faces with 6 Sr, 2 Ce and 6 Fe, and corners with 12 Sr. Through its 12 O, Sr2 shares faces with 6 Sr, 3 Ce and 5 Fe, and corners with 12 Sr. Through its 6 O, Ce shares faces with 8 Sr, and corners with 6 Fe. Through its 6 O, Fe shares faces with 8 Sr, and corners with 3 Ce and 3 Fe (Fe–O–Fe 180°).", "The relaxed crystal is itself among the listed phases, one from Alexandria.", "The Fe ions lie on a symmetry axis and, by a rough count from the net moment, may have their d level partly filled, and no run started from a Jahn–Teller distortion that alternates from ion to ion. So r²SCAN+U could have missed a gap that needs such a distortion, or an order of the orbitals or charges.", "Occupations of the f and d shells' natural orbitals, out of 1 for each spin, with U = 1 eV on Ce and 2.5 eV on Fe: Ce, majority 0.13 × 2, 0.11, 0.05 × 3, 0.00 and minority 0.10 × 2, 0.09, 0.05 × 2, 0.04, 0.00; Fe, majority 1.00 × 3, 0.88 × 2 and minority 0.32 × 2, 0.14 × 3.", "The electrons with a U may settle in several states, and this is the lowest that a search found in this cell.", "It has no gap, as the valence and conduction bands overlap, by at least 0.59 eV.", "The crystal comes out as a metal with its U, which suits insulators: a U favours moments, and an order of charges or orbitals that would open a gap can be missed."]}, "run_times": {"relaxation_and_ground_state": ["The learned potential PET-OMat, first guess at the structure, which DFT may not use (15 atoms): 10 s on 4 vCPUs (AMD EPYC).", "r²SCAN+U single point, 18 runs (15 atoms): from 17 s to 2.4 min (both of those: 4×4×4 k-mesh, spin-polarised) on 4 vCPUs, summing to 19 min.", "r²SCAN+U single point, 11 runs: from 9 s (15 atoms, 100 k-points, light settings) to 1.7 min (60 atoms, 48 k-points, spin-polarised, light settings) on 16 vCPUs, summing to 7.7 min.", "r²SCAN+U search for the lowest filling of the orbitals, 2 runs (15 atoms, 18 k-points, spin-polarised, light settings): 20 to 26 s each on 4 vCPUs (Intel Xeon).", "r²SCAN+U relaxation, 2 runs (spin-polarised): 1.9 min (15 atoms, 243 k-points, 8 steps) and 3.5 min (30 atoms, 50 k-points, 6 steps) on 16 vCPUs.", "r²SCAN+U single point with band energies, 4 runs (15 atoms, 486 k-points, spin-polarised): from 18 s (bands at 6 k-points) to 2.5 min (bands at 395 k-points) on 16 vCPUs, summing to 4.6 min.", "Together these used 6.0 vCPU-hours."]}}